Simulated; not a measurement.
{"material": "amorphous Sc₀.₅Ti₀.₅O₁.₂₇N₀.₃₂ on monolayer WS₂", "family": "amorphous insulators on monolayer channels", "design": {"channel": "WS2", "host": "Ti", "guest": "Sc", "share": 0.5, "nitrogen": 0.2}, "what": "one periodic stack of amorphous Sc₀.₅Ti₀.₅O₁.₂₇N₀.₃₂ and monolayer WS₂, with two interfaces", "formula": "Sc23Ti23W12H8N15O62S24", "method": "A stack is periodic, with one perfect trigonal prismatic sheet of 12 formula units between the two faces of a film of the insulator. The film was melted and quenched alone by the learned potential PET-MAD, with every mass set to 25 u, and four hydrogens on each face, which extra anions balance (two H₂O in an oxide). Restraints kept it within 21 Å, the anions apart, and each hydrogen on an anion near its face. That potential, with D3's dispersion, laid the sheet on the film and set the stack's height. Then r²SCAN+rVV10 relaxed its atoms for up to about eight steps at Γ, and r²SCAN at one other k-point lined up the sheet and the film's middle by the potentials at their atoms. The insulator's edges are medians over 6 cells of the glass alone, which PET-MAD quenched and r²SCAN relaxed. They are from PBE0 with 1/ε∞ of exact exchange, in one snapshot of PET-MAD's zero-point and 300 K vibrations. The sheet is cut from the 2H crystal, as r²SCAN+rVV10 relaxes that. Its edges are the free sheet's in HSE06, each moved as spin–orbit coupling moves r²SCAN's. The code is our DFT code, but for the crystal, the spin–orbit shifts and the glass's ε∞, which are VASP's.", "check_against_measurements": {"summary": "This method failed its check, against 20 barriers for holes by photoemission on MoS₂ and WS₂ of one or more layers. A change of insulator was 1.31 eV off (root mean square), where 0.5 was allowed and predicting no change gives 1.28. The values were 1.0 eV off, and the worst, one each of TiO₂ and ZnO, 2.5 eV. Three changes of channel on silica were 0.95 eV off, against 0.57. Six conduction edges by internal photoemission were from 0.4 eV too low to 1.4 eV too high. These figures are from before hydrogen was tethered to the anions in the melt. The channel's gap, which the barrier for electrons subtracts, is unchecked, as are the density, the permittivity and the bonds.", "properties": {}}, "caveats": ["The barriers rest on the dipoles of the film's faces, which the potential and the assumed amount of hydrogen set, and the standard errors leave that out. The potential feels no long-range field, and nothing keeps a film unpolarised. So a stack's barriers are for the film's middle, between faces whose own can differ by 2 eV. An insulator that is grown on a sheet may meet it quite differently, and its screening of the sheet's gap isn't included.", "A stack has a gap if r²SCAN gives it over 0.3 eV at its one k-point. The others are averaged in, and the mean is unsound if they are the majority.", "By our own rule, a cell is partly crystallised if its cations' strongest Bragg peak is over half a perfect crystal's. Glassy ones have 0.15 to 0.4 of it, and some lie between.", "The hybrid's gaps of these glasses can miss those of real films by about 2 eV either way. Silica's is 9.9 eV against a measured 8.9 (Afanas'ev and Stesmans, 2000).", "The quick quench leaves defects in some films, such as molecules of water, or silicon with under four anions."], "this_stack": {"electron_barrier_ev": 0.815, "hole_barrier_ev": 1.095, "r2scan_gap_at_one_k_point_ev": 2.262}, "mean_of_all_stacks": {"electron_barrier_ev": 0.72, "hole_barrier_ev": 1.196, "percent_with_a_gap": 100.0}, "partly_crystallised": false, "strongest_bragg_peak_of_the_cations": 0.374, "closest_pair_across_without_hydrogen": {"atoms": "S–O", "angstrom": 2.92}, "hydrogens_on_no_anion": 0, "oxygens_with_two_or_more_hydrogens": 0, "quench_ps": 15.3, "structure_from_learned_potential": {"lattice_angstrom": [[10.97, 0.0, 0.0], [-5.485, 9.5, 0.0], [0.0, 0.0, 24.057]], "sites_fractional": [["W", 0.1641, 0.6686, 0.0629], ["S", 0.8319, 0.3363, 0.9983], ["S", 0.832, 0.3376, 0.1285], ["W", 0.3318, 0.0039, 0.0629], ["S", 0.9984, 0.6708, 0.9982], ["S", 0.9981, 0.6704, 0.1281], ["W", 0.1655, 0.1703, 0.0634], ["S", 0.8325, 0.8377, 0.9985], ["S", 0.8321, 0.8366, 0.1286], ["W", 0.3316, 0.503, 0.0632], ["S", 0.9984, 0.1699, 0.9986], ["S", 0.9988, 0.1703, 0.1286], ["W", 0.4993, 0.8366, 0.0628], ["S", 0.1648, 0.5025, 0.9982], ["S", 0.1654, 0.5038, 0.1283], ["W", 0.498, 0.3362, 0.0631], ["S", 0.1653, 0.0038, 0.9983], ["S", 0.1656, 0.0036, 0.1282], ["W", 0.6653, 0.6714, 0.0631], ["S", 0.3324, 0.3364, 0.9982], ["S", 0.3326, 0.3371, 0.1283], ["W", 0.8316, 0.0034, 0.0637], ["S", 0.4983, 0.6695, 0.9981], ["S", 0.4983, 0.6701, 0.1282], ["W", 0.6653, 0.17, 0.0636], ["S", 0.3317, 0.8366, 0.998], ["S", 0.3314, 0.836, 0.1262], ["W", 0.8329, 0.5034, 0.063], ["S", 0.4991, 0.1703, 0.9987], ["S", 0.4983, 0.1704, 0.1284], ["W", 0.9987, 0.8372, 0.0634], ["S", 0.6658, 0.5043, 0.9988], ["S", 0.6656, 0.504, 0.1265], ["W", 0.9987, 0.3369, 0.0636], ["S", 0.6659, 0.0039, 0.9984], ["S", 0.6643, 0.003, 0.1285], ["O", 0.3742, 0.9116, 0.7524], ["O", 0.9444, 0.264, 0.5529], ["O", 0.0521, 0.4919, 0.6271], ["O", 0.6535, 0.494, 0.2455], ["N", 0.2232, 0.8042, 0.4527], ["O", 0.4128, 0.3915, 0.4514], ["N", 0.4759, 0.7968, 0.6056], ["Sc", 0.2034, 0.9124, 0.7099], ["Sc", 0.1401, 0.4265, 0.5661], ["O", 0.8191, 0.4351, 0.8062], ["Ti", 0.9571, 0.164, 0.368], ["O", 0.9735, 0.9009, 0.4086], ["O", 0.2164, 0.729, 0.6735], ["O", 0.6317, 0.5528, 0.3672], ["Ti", 0.4992, 0.0559, 0.4762], ["O", 0.1959, 0.0986, 0.7265], ["Sc", 0.5732, 0.6339, 0.7447], ["Sc", 0.8663, 0.2874, 0.7534], ["O", 0.3908, 0.1202, 0.444], ["N", 0.4412, 0.0265, 0.865], ["O", 0.2271, 0.6599, 0.3399], ["Ti", 0.0567, 0.6784, 0.6271], ["O", 0.043, 0.1003, 0.3114], ["O", 0.4882, 0.6649, 0.2963], ["Ti", 0.6672, 0.473, 0.6617], ["O", 0.2058, 0.3035, 0.5262], ["O", 0.145, 0.7348, 0.5576], ["O", 0.6865, 0.1132, 0.7833], ["O", 0.1759, 0.5454, 0.4995], ["Sc", 0.0226, 0.1182, 0.5474], ["Ti", 0.759, 0.0345, 0.6408], ["Sc", 0.8707, 0.3145, 0.4844], ["O", 0.6291, 0.9399, 0.697], ["Sc", 0.3716, 0.7572, 0.5306], ["Sc", 0.9987, 0.488, 0.337], ["Sc", 0.5951, 0.389, 0.3188], ["O", 0.4747, 0.2167, 0.77], ["O", 0.494, 0.9995, 0.373], ["O", 0.7, 0.1361, 0.4528], ["Ti", 0.8944, 0.8466, 0.4795], ["Ti", 0.9039, 0.555, 0.7479], ["Ti", 0.7546, 0.5606, 0.551], ["Sc", 0.9975, 0.8959, 0.3238], ["O", 0.4491, 0.3729, 0.6781], ["O", 0.6782, 0.1124, 0.5964], ["O", 0.5743, 0.3496, 0.8859], ["Ti", 0.7104, 0.9506, 0.446], ["Ti", 0.5033, 0.1199, 0.6009], ["N", 0.4185, 0.6549, 0.6984], ["Ti", 0.429, 0.8252, 0.6795], ["N", 0.1992, 0.3752, 0.3464], ["O", 0.4683, 0.6317, 0.5255], ["Ti", 0.0529, 0.1477, 0.6944], ["O", 0.6328, 0.3161, 0.3998], ["O", 0.3058, 0.4844, 0.6168], ["O", 0.3997, 0.0009, 0.6536], ["Sc", 0.2173, 0.3709, 0.4428], ["Ti", 0.2246, 0.2231, 0.3364], ["O", 0.6678, 0.7896, 0.7937], ["O", 0.6713, 0.6948, 0.6621], ["O", 0.3897, 0.2379, 0.3088], ["O", 0.1261, 0.1901, 0.6252], ["O", 0.8959, 0.2709, 0.3334], ["O", 0.0406, 0.4889, 0.7474], ["Sc", 0.6935, 0.1649, 0.365], ["O", 0.9538, 0.4903, 0.4267], ["Sc", 0.7611, 0.9697, 0.762], ["O", 0.8106, 0.7535, 0.5533], ["Ti", 0.4975, 0.0645, 0.7908], ["N", 0.8525, 0.608, 0.6285], ["Sc", 0.8674, 0.6236, 0.2666], ["O", 0.1844, 0.1729, 0.408], ["Sc", 0.3599, 0.7997, 0.3995], ["O", 0.8581, 0.97, 0.5984], ["O", 0.7063, 0.544, 0.7393], ["Ti", 0.5321, 0.6, 0.4609], ["O", 0.0227, 0.7416, 0.7374], ["Sc", 0.195, 0.5168, 0.694], ["O", 0.3365, 0.1394, 0.582], ["N", 0.0769, 0.8714, 0.6302], ["Ti", 0.1552, 0.7723, 0.2917], ["O", 0.5098, 0.8795, 0.4676], ["N", 0.6984, 0.7717, 0.4399], ["Ti", 0.3333, 0.5671, 0.3381], ["Sc", 0.6575, 0.7413, 0.3457], ["O", 0.9263, 0.6869, 0.4743], ["Ti", 0.5322, 0.321, 0.4597], ["O", 0.851, 0.4472, 0.5401], ["Ti", 0.3464, 0.294, 0.7394], ["O", 0.6203, 0.2956, 0.6293], ["O", 0.8074, 0.4018, 0.6959], ["N", 0.3503, 0.882, 0.2556], ["O", 0.0354, 0.5813, 0.2626], ["Sc", 0.4012, 0.0542, 0.312], ["Sc", 0.1821, 0.9769, 0.4289], ["Sc", 0.8128, 0.5646, 0.4031], ["O", 0.197, 0.3327, 0.7236], ["O", 0.8061, 0.769, 0.2952], ["O", 1.0, 0.2628, 0.4359], ["Sc", 0.6135, 0.3981, 0.8093], ["N", 0.8911, 0.1963, 0.6771], ["O", 0.0494, 0.8227, 0.2506], ["O", 0.6663, 0.5125, 0.476], ["O", 0.9568, 0.1566, 0.7804], ["Ti", 0.8683, 0.8145, 0.6329], ["N", 0.2087, 0.9347, 0.3432], ["O", 0.3981, 0.9661, 0.5406], ["O", 0.8643, 0.0073, 0.4899], ["O", 0.4512, 0.4419, 0.7873], ["Ti", 0.1981, 0.9478, 0.5655], ["Sc", 0.8354, 0.3321, 0.617], ["Sc", 0.3534, 0.3269, 0.5962], ["O", 0.577, 0.2291, 0.5153], ["O", 0.6114, 0.1937, 0.2889], ["O", 0.8974, 0.952, 0.6988], ["N", 0.0887, 0.9711, 0.5142], ["Ti", 0.4968, 0.6417, 0.6196], ["N", 0.4019, 0.618, 0.4095], ["N", 0.5808, 0.4916, 0.587], ["N", 0.7713, 0.0099, 0.3726], ["Ti", 0.0752, 0.6474, 0.4805], ["O", 0.9784, 0.6884, 0.3466], ["O", 0.7999, 0.4546, 0.3227], ["H", 0.4132, 0.8382, 0.2579], ["H", 0.6015, 0.5338, 0.2287], ["H", 0.6786, 0.2291, 0.259], ["H", 0.3428, 0.899, 0.2143], ["H", 0.6404, 0.3848, 0.916], ["H", 0.47, 0.1075, 0.892], ["H", 0.3901, 0.9322, 0.8844], ["H", 0.0228, 0.1822, 0.8105]]}, "structure_after_r2scan": {"lattice_angstrom": [[10.97, 0.0, 0.0], [-5.485, 9.5, 0.0], [0.0, 0.0, 24.057]], "sites_fractional": [["W", 0.0931, 0.6718, 0.0664], ["S", 0.7613, 0.3394, 0.0017], ["S", 0.7604, 0.3395, 0.1317], ["W", 0.2603, 0.0066, 0.0661], ["S", 0.9267, 0.6728, 0.0013], ["S", 0.9257, 0.6714, 0.1318], ["W", 0.094, 0.1729, 0.0663], ["S", 0.7619, 0.8408, 0.001], ["S", 0.7601, 0.8392, 0.1317], ["W", 0.2608, 0.5066, 0.0659], ["S", 0.9274, 0.173, 0.0012], ["S", 0.9278, 0.173, 0.1319], ["W", 0.4273, 0.8398, 0.0659], ["S", 0.0936, 0.506, 0.001], ["S", 0.0949, 0.506, 0.1316], ["W", 0.4268, 0.3394, 0.0654], ["S", 0.0935, 0.006, 0.0011], ["S", 0.0943, 0.0069, 0.1318], ["W", 0.5938, 0.6738, 0.0656], ["S", 0.26, 0.3394, 0.0006], ["S", 0.2612, 0.34, 0.1312], ["W", 0.7611, 0.0066, 0.0665], ["S", 0.4271, 0.6735, 0.0005], ["S", 0.4273, 0.6733, 0.1313], ["W", 0.5936, 0.1726, 0.0664], ["S", 0.2597, 0.8391, 0.0009], ["S", 0.2595, 0.8392, 0.1305], ["W", 0.7594, 0.506, 0.0662], ["S", 0.4272, 0.1723, 0.0008], ["S", 0.4271, 0.1734, 0.1315], ["W", 0.9274, 0.8398, 0.0667], ["S", 0.5938, 0.5069, 0.0003], ["S", 0.5914, 0.5066, 0.1298], ["W", 0.928, 0.3396, 0.0666], ["S", 0.5947, 0.0066, 0.0011], ["S", 0.5939, 0.0062, 0.1315], ["O", 0.3912, 0.914, 0.7511], ["O", 0.963, 0.2623, 0.5526], ["O", 0.0685, 0.4908, 0.6259], ["O", 0.683, 0.4921, 0.2422], ["N", 0.2446, 0.8041, 0.4525], ["O", 0.434, 0.3946, 0.4497], ["N", 0.4845, 0.7928, 0.6051], ["Sc", 0.2148, 0.909, 0.7099], ["Sc", 0.1585, 0.4251, 0.5659], ["O", 0.8345, 0.4328, 0.8055], ["Ti", 0.9761, 0.1507, 0.3704], ["O", 0.9935, 0.9073, 0.4053], ["O", 0.2302, 0.7267, 0.6737], ["O", 0.6614, 0.5554, 0.3627], ["Ti", 0.5184, 0.0568, 0.4733], ["O", 0.2135, 0.0991, 0.726], ["Sc", 0.5917, 0.6341, 0.7436], ["Sc", 0.8822, 0.288, 0.7532], ["O", 0.4077, 0.1229, 0.4429], ["N", 0.4548, 0.0227, 0.8649], ["O", 0.2488, 0.6594, 0.3395], ["Ti", 0.0736, 0.6763, 0.6254], ["O", 0.0647, 0.0995, 0.3105], ["O", 0.5177, 0.6776, 0.2971], ["Ti", 0.6824, 0.4646, 0.6621], ["O", 0.2261, 0.3035, 0.5259], ["O", 0.1623, 0.7359, 0.5564], ["O", 0.7022, 0.1128, 0.7828], ["O", 0.1938, 0.545, 0.4998], ["Sc", 0.0398, 0.1165, 0.5465], ["Ti", 0.7778, 0.0328, 0.6403], ["Sc", 0.8928, 0.3142, 0.4836], ["O", 0.6448, 0.9396, 0.696], ["Sc", 0.3875, 0.7564, 0.5281], ["Sc", 0.0236, 0.4824, 0.3363], ["Sc", 0.6199, 0.3879, 0.3163], ["O", 0.4948, 0.2177, 0.7705], ["O", 0.5158, 0.0082, 0.3765], ["O", 0.7218, 0.1362, 0.4525], ["Ti", 0.9096, 0.843, 0.4765], ["Ti", 0.9207, 0.555, 0.7476], ["Ti", 0.7691, 0.5552, 0.5512], ["Sc", 0.0239, 0.8947, 0.3212], ["O", 0.4674, 0.372, 0.6781], ["O", 0.6954, 0.1083, 0.5949], ["O", 0.606, 0.3509, 0.8881], ["Ti", 0.7274, 0.9484, 0.4466], ["Ti", 0.5203, 0.1148, 0.5988], ["N", 0.4355, 0.6557, 0.6983], ["Ti", 0.4444, 0.8262, 0.6794], ["N", 0.2283, 0.3813, 0.3433], ["O", 0.4865, 0.6326, 0.5257], ["Ti", 0.0707, 0.1468, 0.6939], ["O", 0.6539, 0.316, 0.3984], ["O", 0.3212, 0.4807, 0.6177], ["O", 0.4127, 0.9958, 0.651], ["Sc", 0.2384, 0.3716, 0.4425], ["Ti", 0.2458, 0.2257, 0.3346], ["O", 0.6873, 0.7892, 0.7924], ["O", 0.6891, 0.6988, 0.6604], ["O", 0.4124, 0.2385, 0.3092], ["O", 0.1429, 0.1878, 0.6247], ["O", 0.9221, 0.2647, 0.3353], ["O", 0.0557, 0.4882, 0.7464], ["Sc", 0.72, 0.1689, 0.3643], ["O", 0.9759, 0.4879, 0.4253], ["Sc", 0.7787, 0.9699, 0.7611], ["O", 0.831, 0.7496, 0.5507], ["Ti", 0.5141, 0.0639, 0.7902], ["N", 0.8679, 0.6062, 0.6279], ["Sc", 0.893, 0.6218, 0.2659], ["O", 0.2011, 0.1743, 0.4065], ["Sc", 0.3792, 0.8037, 0.3978], ["O", 0.8737, 0.9669, 0.5964], ["O", 0.7232, 0.5415, 0.7381], ["Ti", 0.5492, 0.5999, 0.4615], ["O", 0.0394, 0.7433, 0.74], ["Sc", 0.2112, 0.5164, 0.693], ["O", 0.3554, 0.1391, 0.5811], ["N", 0.0926, 0.8693, 0.6299], ["Ti", 0.1815, 0.7702, 0.2892], ["O", 0.5287, 0.8794, 0.4666], ["N", 0.7189, 0.7703, 0.4398], ["Ti", 0.3606, 0.5732, 0.3377], ["Sc", 0.6898, 0.7494, 0.3439], ["O", 0.9497, 0.6907, 0.4688], ["Ti", 0.5526, 0.3222, 0.4583], ["O", 0.8688, 0.4452, 0.5388], ["Ti", 0.3629, 0.2947, 0.7393], ["O", 0.6382, 0.291, 0.6283], ["O", 0.8246, 0.402, 0.6947], ["N", 0.3807, 0.8817, 0.2571], ["O", 0.0603, 0.5797, 0.262], ["Sc", 0.424, 0.0561, 0.3133], ["Sc", 0.2003, 0.9783, 0.4284], ["Sc", 0.8351, 0.5607, 0.4009], ["O", 0.2158, 0.3343, 0.7231], ["O", 0.8329, 0.7707, 0.2911], ["O", 0.0216, 0.26, 0.4361], ["Sc", 0.6307, 0.3995, 0.8102], ["N", 0.9078, 0.1972, 0.6758], ["O", 0.0772, 0.821, 0.2481], ["O", 0.6863, 0.5134, 0.4748], ["O", 0.9734, 0.1573, 0.7792], ["Ti", 0.8826, 0.8106, 0.6303], ["N", 0.2314, 0.9288, 0.3431], ["O", 0.4163, 0.9661, 0.5381], ["O", 0.8836, 0.006, 0.4886], ["O", 0.4705, 0.4424, 0.7876], ["Ti", 0.2156, 0.9477, 0.5652], ["Sc", 0.8524, 0.3276, 0.6163], ["Sc", 0.3707, 0.3252, 0.5955], ["O", 0.5951, 0.229, 0.5137], ["O", 0.6331, 0.189, 0.2879], ["O", 0.9131, 0.9547, 0.6976], ["N", 0.1075, 0.9706, 0.5131], ["Ti", 0.5098, 0.6413, 0.6202], ["N", 0.4195, 0.6181, 0.4106], ["N", 0.5957, 0.487, 0.5866], ["N", 0.7868, 0.0029, 0.3724], ["Ti", 0.0944, 0.6474, 0.4793], ["O", 0.9964, 0.6866, 0.3446], ["O", 0.8246, 0.4464, 0.3217], ["H", 0.4449, 0.8394, 0.2607], ["H", 0.636, 0.542, 0.2301], ["H", 0.6999, 0.2227, 0.2578], ["H", 0.3811, 0.9049, 0.2161], ["H", 0.6835, 0.3615, 0.9106], ["H", 0.4851, 0.103, 0.8925], ["H", 0.3783, 0.9302, 0.8808], ["H", 0.0395, 0.1829, 0.8093]]}, "definitions": "The barrier for holes is the channel's valence edge less the insulator's, and that for electrons is the insulator's conduction edge less the channel's. By our own rule, the glass's valence edge passes over one filled level for every 20 anions, which in oxides usually puts it 0.2 to 0.7 eV under the highest, and with nitrogen can put it further. Its conduction edge passes over up to as many empty levels that are spread over fewer than ten atoms.", "run_times": ["r²SCAN and HSE06 on the channel in our DFT code, 2 runs (3 to 12 atoms): 22 to 28 s each on 16 vCPUs (AMD EPYC, Intel Xeon).", "melt, quench and vibrations of the glass with PET-MAD, 6 runs (109 atoms): 969 to 2,517 s each on 4 vCPUs (AMD EPYC, Intel Xeon).", "r²SCAN relaxation of the glass in our DFT code, 6 runs (109 atoms): 212 to 484 s each on 16 vCPUs (AMD EPYC).", "levels of the glass in our DFT code, once with HSE06 and twice with dielectric-dependent PBE0, 6 runs (109 atoms): 294 to 658 s each on 16 vCPUs (AMD EPYC, Intel Xeon).", "melt and quench of the film with PET-MAD, 16 runs (131 atoms): 797 to 1,098 s each on 4 vCPUs (Intel Xeon).", "relaxation of the sheet on the film with PET-MAD and D3, 16 runs (167 atoms): 340 to 648 s each on 4 vCPUs (AMD EPYC, Intel Xeon).", "r²SCAN+rVV10 relaxation of the stack in our DFT code, 16 runs (167 atoms): 54 to 185 s each on 16 vCPUs (AMD EPYC, Intel Xeon)."]}